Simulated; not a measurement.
{"formula": "AgInTe2", "space_group": "I-42d", "property": "the gap's shift by zero-point motion and by warming, and its slope", "method": {"name": "the gap with temperature, starting from the crystal as relaxed in r²SCAN+rVV10", "program": "VASP 6.6.1; our DFT code; the learned potential PET-OMAD; the learned potential PET-MAD", "settings": {"functional": "r2SCAN"}, "run_in": "r²SCAN", "in_general": "Second-order perturbation theory (Allen, Heine and Cardona, non-adiabatic) shifts the ground state's band edges by PBEsol's or r²SCAN's harmonic phonons, corrected for long polar waves. Thermal expansion comes from a learned potential, which relaxes the crystal itself, and its effect from the ground state's method. Anharmonicity, spin–orbit coupling and excitons are omitted. PBE's zero-point shifts mostly lie within 25% of measured ones (Miglio and others, 2020), and slopes are usually too gentle. A run that names no functional takes r²SCAN where the tool allows that for the crystal, and otherwise PBEsol. In our tests on 15 crystals, r²SCAN's zero-point shifts were 40% over measured ones at the median. PBEsol's shifts are ABINIT's or Quantum ESPRESSO 7.5's, with our own pseudopotentials. r²SCAN's are VASP's, from displaced supercells. Our scripts join the sums and work out α, the expansion, supercells' force constants and, outside ABINIT, the longest waves."}, "values": {"zero-point_shift_of_the_gap_with_r²SCAN's_phonons_in_meV": null, "shift_of_the_gap_at_300_K_from_the_static_crystal's_with_r²SCAN's_phonons_in_meV": null, "change_of_the_gap_with_temperature_near_300_K_with_r²SCAN's_phonons_in_meV/K": null, "change_of_the_gap_with_temperature_near_300_K_at_a_fixed_lattice_with_r²SCAN's_phonons_in_meV/K": null, "zero-point_shift_of_the_gap_at_a_fixed_lattice_with_r²SCAN's_phonons_in_meV": null, "shift_of_the_gap_at_300_K_at_a_fixed_lattice_with_r²SCAN's_phonons_in_meV": null, "band_gap_at_300_K_with_r²SCAN's_phonons_in_eV": null, "Fröhlich_coupling_α_of_the_more_strongly_coupled_carrier_with_r²SCAN's_phonons": null}, "structure": {"cell": {"a": 6.481, "c": 12.74}, "sites": [["Ag", "4a", 0, 0, 0], ["In", "4b", 0, 0, 0.5], ["Te", "8d", 0.2459, 0.25, 0.125]], "relaxed_in": "r²SCAN+rVV10", "starting_structure": "a measured one from the Crystallography Open Database"}, "notes_on_the_results": {"notes": ["The gap with temperature, by the non-adiabatic theory of Allen, Heine and Cardona in VASP, with r²SCAN's electrons and harmonic phonons in the ground state's own cell: no result. The long polar waves need the crystal's Born charges, which couldn't be had. The response to a field didn't converge with the k-points."]}, "run_times": {"this_calculation": ["Our DFT code, r²SCAN single point (8 atoms, 147 k-points): 17 s on 4 vCPUs (Intel Xeon).", "Our DFT code, r²SCAN DFPT permittivity and Born charges with their ground state, 2 runs (8 atoms): 5.5 min (147 k-points, 320-point k-mesh for the field's response in a reduced basis) and 19 min (600 k-points, 1,920-point k-mesh for the field's response in a reduced basis) on 16 vCPUs (Intel Xeon).", "The learned potential PET-OMAD, relaxation, and quasi-harmonic phonons in supercells (8-atom unit cell): 1.8 min on 4 vCPUs (Intel Xeon).", "Our DFT code, r²SCAN+rVV10 single point, 7 runs (8 atoms, 147 k-points): 32 to 41 s each on 4 vCPUs, summing to 4.2 min.", "Our DFT code, r²SCAN+rVV10 single point with band energies, 7 runs (8 atoms, bands at 31 k-points): from 41 s (75 k-points) to 56 s (5×5×5 k-mesh) on 4 vCPUs (AMD EPYC), summing to 5.9 min.", "The learned potential PET-MAD, relaxation, and quasi-harmonic phonons in supercells (8-atom unit cell): 2.8 min on 4 vCPUs (Intel Xeon).", "Together these used 7.4 vCPU-hours."]}}